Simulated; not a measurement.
{"formula": "Ba5Ga2Al3Sn", "space_group": "P-6m2", "property": "surface energy and work function", "of": {"face": "(1 0 -1 1)", "terminations": ["Al, with Ba at 0.09 Å beneath it as cut", "Ga, with Ba at 0.08 Å beneath it as cut"]}, "method": {"name": "r²SCAN on a slab", "program": "dft", "known_error": "In our r²SCAN tests, work functions were 0.2 eV too low on average and up to 0.7 (37 faces of 16 crystals), and five elements' mean surface energies within 21% of measurement; compounds' are untested."}, "notes": ["The surface stress is rough: in our test on one face of a metal, it went from 0.8 to 1.9 N/m with the mesh and the thickness.", "The slab's two sides differ, so its energy and stress are their means, and any pair of numbers is in the order of the terminations.", "The slab is bare and stoichiometric. A learned potential (PET-OMat) chose its cut and starting positions, from which r²SCAN relaxed it, with its middle held. A reconstruction may have been missed, and no other thickness was tried.", "The values leave out spin–orbit coupling."], "values": {"mean_surface_energy_J_per_m2": 0.66, "work_function_eV": [2.19, 2.39], "mean_tensile_surface_stress_averaged_over_directions_N_per_m": 0.3, "outer_atoms_move_out_from_slab_middle_A": [{"Al": -0.55}, {"Ga": -0.38}]}, "structure": {"cell": {"a": 5.99, "c": 11.192}, "sites": [["Ba", "1a", 0, 0, 0], ["Ba", "2h", "1/3", "2/3", 0.3261], ["Ba", "2i", "2/3", "1/3", 0.2014], ["Ga", "2g", 0, 0, 0.3227], ["Al", "3k", 0.8257, 0.1743, 0.5], ["Sn", "1c", "1/3", "2/3", 0]], "relaxed_in": "r²SCAN", "starting_structure": "a calculated one from the Open Quantum Materials Database", "slab": {"atoms": 33, "thickness_A": 14.1, "surface_cell": {"a": 5.99, "b": 12.69, "gamma": 76.4}}}, "ground_state": {"method": "r²SCAN", "program": "dft", "energy_above_hull_meV_per_atom": 0, "magnetic_order": "none"}, "notes_on_the_results": {"notes": ["The cut breaks 10.8 Ba–Ba (3.73 to 4.51 Å), 8.1 Ba–Al (3.57 Å), 8.1 Ba–Ga (3.46 to 3.71 Å), 5.4 Ba–Sn (3.46 to 4.13 Å), 2.7 Al–Al (3.13 Å) and 2.7 Ga–Al (2.68 Å) bonds per nm², for the two new faces together.", "Another cut of this face gives 0.67 J/m², as the mean of its two sides."]}, "run_times": {"this_property": ["The learned potential PET-OMat, first guess at the structure, which DFT may not use (11 atoms): 12 s on 4 vCPUs (AMD EPYC).", "The learned potential PET-OMat, screening and relaxations of candidate slabs, 3 runs (at most 112 atoms): from 72 s (1 face) to 5.3 min (12 faces) on 16 vCPUs (AMD EPYC), summing to 7.8 min.", "r²SCAN relaxation in a fixed cell, 6 runs (cell with vacuum): from 10 s (11 atoms, 49 k-points, 5 steps) to 1.9 min (33 atoms, 21 k-points, 6 steps) on 16 vCPUs (Intel Xeon), summing to 6.8 min.", "r²SCAN single point (11 atoms, 100 k-points, cell with vacuum): 35 s on 4 vCPUs (Intel Xeon).", "r²SCAN single point, 9 runs: from 18 s (11 atoms, 600 k-points) to 2.5 min (33 atoms, 50 k-points, cell with vacuum) on 16 vCPUs (Intel Xeon), summing to 11 min.", "Together these used 7.0 vCPU-hours.", "These runs were for 6 cuts of its faces together."]}}